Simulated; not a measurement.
{"formula": "ErBi2O4Cl", "space_group": "P4/mmm", "property": "surface energy and band edges", "of": {"face": "(0 0 1)", "termination": "half a plane of Cl, with Bi at 2.01 Å beneath it as cut"}, "method": {"name": "r²SCAN on a slab, with HSE06 for the band edges that are marked so", "program": "our DFT code", "known_error": "In our tests on ten faces, ionisation energies were on average 0.4 eV off in HSE06 and 0.8 in r²SCAN, and up to 1.1 and 1.7 too low (MgO), and seven faces' affinities 0.3 and 0.4 eV off on average, and up to 0.9 and 1.2; the surface energy is untested."}, "notes": ["The cut leaves half of one plane on each side, and a face that ends in a whole plane can have very different values.", "The cut breaks 27.1 Bi–Cl (3.38 Å) bonds per nm², for the two new faces together.", "The band edges leave out the 4f levels of Er, which may really lie in the gap and set the ionisation energy or the affinity.", "The slab is bare and stoichiometric. A learned potential (PET-OMat) chose its cut and starting positions, from which r²SCAN relaxed it, with its middle held. A reconstruction may have been missed.", "The remaining notes are on the crystal's structure and ground state.", "Er is calculated as trivalent, with its 4f electrons held in the core, so their moment and levels are left out. Its PAW file is pslibrary's, regenerated with an added f projector that was set by agreement with VASP.", "The gap in r²SCAN is typically 20 to 30% too narrow, by our tests.", "With spin–orbit coupling a gap in r²SCAN is usually too narrow, so it needn't be nearer the real one than the gap without.", "The ground state's values with spin–orbit coupling are our DFT code's without it, plus the changes that VASP finds in r²SCAN, since our DFT code can't add it with our PAW files that hold 4f electrons in the core."], "caution": "The crystal's structure or ground state is in some doubt; see the notes after the results.", "structure": {"cell": {"a": 3.84, "c": 8.956}, "sites": [["Er", "1a", 0, 0, 0], ["Bi", "2h", 0.5, 0.5, 0.2761], ["O", "4i", 0, 0.5, 0.1513], ["Cl", "1b", 0, 0, 0.5]], "relaxed_in": "r²SCAN", "starting_structure": "a measured one from the Crystallography Open Database", "slab": {"atoms": 48, "thickness_A": 26.9, "surface_cell": {"a": 5.43, "b": 5.43, "gamma": 90.0}}}, "values": {"surface_energy_J_per_m2": 0.39, "ionisation_energy_eV": 6.94, "electron_affinity_eV": 5.03, "ionisation_energy_hse06_eV": 7.35, "electron_affinity_hse06_eV": 4.91, "gap_at_face_eV": 1.92, "tensile_surface_stress_averaged_over_directions_N_per_m": 0.1, "outer_atoms_move_out_from_slab_middle_A": {"Cl": -0.34}}, "ground_state": {"method": "r²SCAN", "program": "our DFT code", "energy_above_hull_meV_per_atom": 0, "magnetic_order_without_4f_moments": "none"}, "notes_on_the_results": {"notes": ["The values leave out spin–orbit coupling, which takes the crystal's gap from 1.92 to 1.76 eV, and can move both band edges.", "The remaining notes are on the crystal's structure and ground state.", "The ground state's band edges weren't searched for again with spin–orbit coupling, so its gap with that may be too wide."]}, "run_times": {"this_property": ["The learned potential PET-OMat, first guess at the structure, which DFT may not use (8 atoms): 14 s on 4 vCPUs (AMD EPYC).", "The learned potential PET-OMat, screening and relaxations of candidate slabs, 3 runs (at most 128 atoms): from 45 s (1 face) to 4.8 min (13 faces) on 16 vCPUs (AMD EPYC), summing to 7.3 min.", "Our DFT code, r²SCAN relaxation in a fixed cell, 6 runs (cell with vacuum): from 14 s (32 atoms, 9 k-points, 5 steps) to 65 s (72 atoms, 6 k-points, 8 steps) on 16 vCPUs, summing to 3.1 min.", "Our DFT code, r²SCAN single point, 8 runs: from 8 s (8 atoms, 108 k-points) to 50 s (48 atoms, 16 k-points, cell with vacuum) on 4 vCPUs (AMD EPYC), summing to 3.3 min.", "Our DFT code, r²SCAN single point, 3 runs (cell with vacuum): from 23 s (48 atoms, 12 k-points) to 39 s (72 atoms, 8 k-points) on 16 vCPUs (AMD EPYC), summing to 85 s.", "Our DFT code, r²SCAN single point with band energies, 3 runs (cell with vacuum): from 34 s (48 atoms, 16 k-points, bands at 17 k-points) to 85 s (72 atoms, 8 k-points, bands at 18 k-points) on 16 vCPUs (AMD EPYC), summing to 2.6 min.", "Our DFT code, r²SCAN single point with band energies, 2 runs (8 atoms, bands at 1 k-point): 6 s (72 k-points) and 6 s (64 k-points) on 4 vCPUs (AMD EPYC).", "Our DFT code, HSE06 single point with band energies (8 atoms, 72 k-points, bands at 2 k-points): 39 s on 16 vCPUs (AMD EPYC).", "Our DFT code, HSE06 single point, 2 runs (32 atoms, cell with vacuum): 2.5 min (9 k-points) and 20 min (8 k-points) on 16 vCPUs (AMD EPYC).", "Together these used 10 vCPU-hours.", "These runs were for 3 cuts of its faces together."]}}